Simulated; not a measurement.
{"formula": "LiTiF5", "space_group": "C2/c", "property": "effective masses", "method": {"name": "r²SCAN without spin–orbit coupling or phonons, as the bare bands' conductivity masses, averaged over each edge's carriers at 300 K", "program": "The DFT code and BoltzTraP2 26.3.1"}, "notes": ["A carrier's mass is the harmonic mean over directions.", "The distance to the next band is the least at one k-point, among the states within 0.1 eV of the edge.", "Values are capped at 50 mₑ. A heavier mass is only rough, and the interpolation's noise can make it far too light.", "Coordinates of k are in the reciprocal axes of the conventional cell.", "The remaining notes are on the crystal's structure and ground state.", "The gap of a halide in r²SCAN is typically 25 to 35% too narrow, by our tests."], "caution": "Some of these results are doubtful; see the notes after them.", "structure": {"cell": {"a": 8.129, "b": 6.733, "c": 7.559, "beta": 118.66}, "sites": [["Li", "4e", 0, 0.4414, 0.25], ["Ti", "4a", 0, 0, 0], ["F", "4e", 0, 0.9296, 0.25], ["F", "8f", 0.0299, 0.2632, 0.4564], ["F", "8f", 0.2445, 0.4653, 0.861]], "relaxed_in": "r²SCAN", "starting_structure": "a calculated one from the Alexandria database"}, "values": {"electron_mass_mₑ": 6.0, "electron_masses_by_direction_mₑ": {"along c": 2.1, "normal to the bc plane": "over 50", "along b": "over 50"}, "electron_density_of_states_mass_mₑ": 19, "effective_density_of_conduction_states_at_300_K_per_cm3": 2.1e+21, "conduction_bottom_at": "zone-boundary point k = (0.5, 0.5, 0)", "distance_to_the_next_conduction_band_eV": 0.0, "hole_mass_mₑ": 9.3, "hole_masses_by_direction_mₑ": {"at 8° from the normal to the bc plane": 6.2, "along b": 8.9, "at 8° from c": 20}, "hole_density_of_states_mass_mₑ": 8.4, "effective_density_of_valence_states_at_300_K_per_cm3": 6.2e+20, "valence_top_at": "Γ", "distance_to_the_next_valence_band_eV": 0.01}, "ground_state": {"method": "r²SCAN", "program": "dft", "energy_above_hull_meV_per_atom": 12, "magnetic_order": "none"}, "notes_on_the_results": {"notes": ["Electrons, whose edge lies at the zone-boundary point k = (0.5, 0.5, 0): 2.06 mₑ along c, 100 normal to the bc plane and 160 along b, with a harmonic mean of 5.97. Their density-of-states mass, with all bands and valleys, is 19.1 mₑ. At the edge's own wavevector, the next band lies 0.06 eV higher. Among the states within 0.1 eV of the edge, that vertical distance falls to zero."], "on_the_method": {"known_error": "We have no test on bands as narrow as its electrons' and holes', whose masses depend strongly on the functional, and whose real carriers often hop as small polarons."}}, "run_times": {"this_property": ["r²SCAN single point with band energies, 5 runs (14 atoms, 63 k-points): from 5 s (bands at 76 k-points) to 12 s (bands at 320 k-points) on 16 vCPUs (AMD EPYC), summing to 45 s.", "BoltzTraP2, band interpolation and Boltzmann transport (14 atoms, 8 bands, 427 irreducible k-points): 8 s on 4 vCPUs (AMD EPYC).", "Together these used 13 vCPU-minutes."]}}